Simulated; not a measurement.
{"formula": "LiEu2RhN2", "space_group": "Pmmm", "property": "band gap", "method": {"name": "HSE06, without phonons or spin–orbit coupling", "program": "dft", "known_error": "In our tests HSE06 left no gap in two magnets that are measured to have one of about 1 eV or more."}, "notes": ["The calculation keeps the crystal's symmetry, so it could miss a gap that needs orbitals or charges to order, or atoms to pair.", "The remaining notes are on the crystal's structure and ground state.", "r²SCAN puts Eu's filled 4f levels too high, which narrows the gap of a compound of divalent Eu or closes it, and its volume can be 5% too small. It also binds trivalent Eu too weakly, by about 0.6 eV for each Eu atom beyond its usual error, in our test against measurement.", "r²SCAN can choose the wrong magnetic order in a metal."], "values": {"band_gap_eV": 0.0}, "structure": {"cell": {"a": 3.734, "b": 3.96, "c": 6.908}, "sites": [["Li", "1a", 0, 0, 0], ["Eu", "2t", 0.5, 0.5, 0.2486], ["Rh", "1c", 0, 0, 0.5], ["N", "1d", 0.5, 0, 0.5], ["N", "1e", 0, 0.5, 0]], "relaxed_in": "r²SCAN", "starting_structure": "a calculated one, made by putting other elements into a structure from the Materials Project or the Crystallography Open Database and relaxing it with the learned potential PET-OMat"}, "ground_state": {"method": "r²SCAN", "program": "dft", "energy_above_hull_meV_per_atom": 0, "band_gap_eV": 0.0, "magnetic_order": "ferromagnetic"}, "notes_on_the_results": {"notes": ["Neither spin has a gap at the Fermi level in HSE06."]}, "run_times": {"this_property": ["HSE06 single point with band energies, 2 runs (6 atoms, 144 k-points, bands at 8 k-points, spin-polarised): 53 to 59 s each on 16 vCPUs (Intel Xeon).", "PBEsol+U single point, 2 runs (6 atoms, 24 k-points, spin-polarised): 6 to 14 s each on 4 vCPUs (Intel Xeon).", "PBEsol+U search for the lowest filling of the orbitals (6 atoms, 24 k-points, spin-polarised, light settings): 8 s on 4 vCPUs (Intel Xeon).", "PBEsol+U single point (6 atoms, 24 k-points, spin-polarised): 9 s on 4 vCPUs (Intel Xeon).", "Together these used 32 vCPU-minutes."]}}